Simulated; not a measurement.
{"formula": "K3YPu2O9", "space_group": "P-3m1", "property": "band gap", "method": {"name": "HSE06, without phonons or spin–orbit coupling", "program": "dft", "known_error": "We have no test on such magnets, and in our tests on four magnetic dioxides of actinides HSE06 missed the measured gap by 0.3 eV on average."}, "notes": ["The least direct gap is taken within one spin.", "Spin–orbit coupling, which is left out, splits a partly filled f shell, and may change this gap markedly.", "The remaining notes are on the crystal's structure and ground state.", "A partly filled 5f shell has several states in r²SCAN, and a calculation can end in one that is up to 0.1 eV per atom above the lowest, with another gap and another ranking of the magnetic orders.", "r²SCAN puts the filled 5f levels of plutonium too high and the empty ones too low, so the real gap may be much wider than r²SCAN's, as it was by 1.5 to 2 eV in our tests of three dioxides.", "r²SCAN can choose the wrong magnetic order, or give one to a crystal that really has none."], "caution": "The crystal's structure or ground state is in some doubt; see the notes after the results.", "structure": {"cell": {"a": 6.024, "c": 7.38}, "sites": [["K", "1a", 0, 0, 0], ["K", "2d", "1/3", "2/3", 0.337], ["Y", "1b", 0, 0, 0.5], ["Pu", "2d", "1/3", "2/3", 0.8319], ["O", "3e", 0.5, 0, 0], ["O", "6i", 0.1749, 0.8251, 0.6776]], "relaxed_in": "r²SCAN", "starting_structure": "a calculated one from the Alexandria database"}, "values": {"band_gap_eV": 2.37, "gap_type": "between opposite spins", "valence_top_at": "M", "conduction_bottom_at": "M", "least_direct_gap_eV": 2.83, "least_direct_gap_at": "K", "band_gap_with_spin_orbit_eV": null}, "ground_state": {"method": "r²SCAN", "program": "dft", "energy_above_hull_meV_per_atom": 44, "band_gap_eV": 0.91, "band_gap_with_spin_orbit_eV": 0.59, "magnetic_order": "ferrimagnetic"}, "notes_on_the_results": {"notes": ["The valence top is in the majority spin, and the conduction bottom in the other.", "HSE06 with spin–orbit coupling isn't set up here for magnets. The change that the coupling makes in r²SCAN would leave a gap of 2.05 eV, but what it does to this partly filled shell there needn't hold in HSE06.", "The remaining notes are on the crystal's structure and ground state.", "The ground state's moments on plutonium are the spins alone, without the orbital moments that spin–orbit coupling brings. The real moments on plutonium, and their order, may be quite different, or they may vanish.", "In its magnetic order, a distortion shifts atoms by up to 0.10 Å, which is averaged out in the structure that is given."]}, "run_times": {"this_property": ["HSE06 single point with band energies, 2 runs (15 atoms, 36 k-points, bands at 4 k-points, spin-polarised): 3.1 to 4.9 min each on 16 vCPUs (Intel Xeon).", "PBEsol+U single point, 2 runs (15 atoms, 18 k-points, spin-polarised): 9 to 13 s each on 4 vCPUs (AMD EPYC).", "PBEsol+U search for the lowest filling of the orbitals (15 atoms, 18 k-points, spin-polarised, light settings): 2.0 min on 4 vCPUs (AMD EPYC).", "Together these used 2.3 vCPU-hours."]}}